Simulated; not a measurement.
{"formula": "Ti5Rh6Sn", "space_group": "Immm", "property": "magnetic ground state among collinear orders", "method": {"name": "r²SCAN", "program": "dft", "known_error": "On metals with no moment on V to Ni or in an f shell in our tests, it told rightly whether a magnet has a net moment or is an antiferromagnet in 4 of 7, gave moments to 7 of 18 that have no magnetic order, and made weak magnets' moments several times too large. Its competing phases and elements may have used any of our builds. Put on one zero, their energies agreed within 0.13 meV per atom in nine of ten, but about one magnetic run in fifty ended in another state."}, "notes": ["The moments are spins alone, and a site's is that within a sphere whose radius is about 0.4 of its atom's shortest bond.", "A label such as Ti1 counts that element's sites, in the structure's order.", "The values with spin–orbit coupling rest on a further run, with no atom moved and the spins started along c. All the others leave it out.", "r²SCAN can give a metal moments that are too large, or that the real one lacks, and can choose the wrong order."], "caution": "Some of these results are doubtful; see the notes after them.", "values": {"magnetic_order": "antiferromagnetic", "kind_of_order_is_decided_in_this_method": true, "net_moment_μB_per_formula_unit": 0.0, "site_moments_μB": {"Ti1": [0.57, -0.57], "Ti2": [0.04, -0.04], "Ti3": [0.33, -0.33]}, "with_spin_orbit": {"sizes_of_spin_moments_μB": {"Ti": {"from": 0.04, "to": 0.57}}}, "without_it_on_the_same_k_points": {"sizes_of_spin_moments_μB": {"Ti": {"from": 0.04, "to": 0.57}}}, "list_of_orders": [{"order": "the ground state's order (spins opposed in none of the Ti1–Ti1 pairs at 4.18 Å, all of the Ti3–Ti3 pairs at 4.74 Å and none of the Ti1–Ti1 pairs at 6.99 Å)", "energy_meV_per_magnetic_atom": -3.8}, {"order": "spins opposed in none of the Ti1–Ti1 pairs at 4.18 Å, half of the Ti3–Ti3 pairs at 4.74 Å and all of the Ti1–Ti1 pairs at 6.99 Å", "energy_meV_per_magnetic_atom": -2.7}, {"order": "parallel spins", "energy_meV_per_magnetic_atom": 0}]}, "structure": {"cell": {"a": 4.186, "b": 6.981, "c": 12.359}, "sites": [["Ti", "2a", 0, 0, 0], ["Ti", "4i", 0, 0, 0.3222], ["Ti", "4j", 0.5, 0, 0.1519], ["Rh", "4h", 0, 0.238, 0.5], ["Rh", "8l", 0, 0.2577, 0.1706], ["Sn", "2d", 0.5, 0, 0.5]], "relaxed_in": "r²SCAN", "starting_structure": "a calculated one from the Alexandria database"}, "ground_state": {"method": "r²SCAN", "program": "dft", "energy_above_hull_meV_per_atom": 32}, "notes_on_the_results": {"notes": ["By their coarse meshes of k-points, the list's energies can be several meV off.", "Spins are parallel out to 4.19 Å, and opposed in all of the Ti3–Ti3 pairs at 4.74 Å and in all of the Ti1–Ti3 pairs at 5.54 Å. The spins form alternating (010) layers, 3.5 Å apart.", "This is the lowest state found from 12 collinear starts. The list's distances and energies, per magnetic atom, are from rougher runs with fewer k-points, on the structure relaxed from parallel spins. With the two compared states relaxed and with the full k-points, this state lies 4.8 meV per magnetic atom below parallel spins. The list leaves out further states, from +6.6 up. The atoms that count as magnetic here are 3/5 of the Ti."]}}